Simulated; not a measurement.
{"formula": "CH2O2", "space_group": "Pna2_1", "property": "refractive index and optical absorption", "method": {"name": "r²SCAN+rVV10 by independent particles, moved to HSE06's gap, without excitons, local fields, phonons or spin–orbit coupling", "program": "dft", "known_error": "In our tests on three crystals of molecules or rare-gas atoms the refractive index was 6 to 9% too high, partly because their relaxed cells are denser than the measured ones."}, "notes": ["Local fields, which are strong in a molecule or a molecular ion, would lower the index most along its bonds, and can halve the birefringence, though they hardly changed a carbonate's.", "The onsets rest on HSE06's gap, which is too narrow in such crystals, and leave out excitons, which lower a real edge and so take back much of that error, or reverse it. In our two tests, that gap lay 0.3 and 0.4 eV above the measured edge of absorption.", "The remaining notes are on the crystal's structure and ground state.", "In a crystal of molecules, the gap in r²SCAN+rVV10 was typically 35 to 45% narrower than by G₀W₀ in our tests."], "structure": {"cell": {"a": 10.073, "b": 3.391, "c": 5.298}, "sites": [["C", "4a", 0.1583, 0.2028, 0], ["H", "4a", 0.1046, 0.0887, 0.1639], ["H", "4a", 0.14, 0.4794, 0.6883], ["O", "4a", 0.0829, 0.3769, 0.8346], ["O", "4a", 0.221, 0.6671, 0.4745]], "relaxed_in": "r²SCAN+rVV10", "starting_structure": "a calculated one from the Materials Project"}, "values": {"refractive_index_at_long_wavelengths": 1.53, "electronic_permittivity": 2.34, "refractive_index_at_589_nm": 1.54, "refractive_index_at_589_nm_by_polarisation": {"along a": 1.66, "along b": 1.44, "along c": 1.51}, "birefringence_at_long_wavelengths": 0.206, "birefringence_at_589_nm": 0.216, "abbe_number": 65, "onset_of_direct_absorption_at_1_per_μm_eV": 7.23, "onset_above_band_gap_eV": 0.29, "onset_of_direct_absorption_at_10_per_μm_eV": 7.86, "direct_absorption_at_589_nm_per_μm": 0, "efficiency_of_an_ideal_solar_cell_0.5_μm_thick_by_direct_absorption_percent": 0.0}, "ground_state": {"method": "r²SCAN+rVV10", "program": "dft", "energy_above_hull_meV_per_atom": 119, "magnetic_order": "none"}, "notes_on_the_results": {"notes": ["Every transition is moved up by 1.42 eV, which makes the least direct gap 7.10 eV, as in HSE06. The band gap in HSE06 is 6.94 eV, and without phonons nothing is absorbed between the two.", "The transition across r²SCAN+rVV10's least direct gap, at Γ, is forbidden or nearly so: its Kane energy 2|p|²/m is under 0.01 eV. The first transition at that point whose mean Kane energy is 1 eV or more lies 1.12 eV higher.", "Some polarisation reaches 1 per μm at 7.16 eV, and at 7.27 eV all of them do, a spread of 0.10 eV. By axis, it is first reached at 7.27 eV along a, 7.25 eV along b and 7.16 eV along c.", "Up to 14 eV, the mean ε₂, smoothed by 0.1 eV, has peaks of 4.4 at 8.5 eV and 1.9 at 11.5 eV."]}, "run_times": {"this_property": ["HSE06 single point with band energies (20 atoms, 30 k-points, bands at 9 k-points): 13 s on 16 vCPUs (Intel Xeon).", "r²SCAN+rVV10 single point with independent-particle optics (20 atoms, 96 k-points, 85 bands, k·p interpolation between the k-points): 34 s on 4 vCPUs (AMD EPYC).", "r²SCAN+rVV10 single point with independent-particle optics (20 atoms, 96 k-points, 1 k-point for the optics, 35 empty bands): 24 s on 4 vCPUs (AMD EPYC).", "Together these used 7.3 vCPU-minutes."]}}